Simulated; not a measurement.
{"formula": "C2H2AgN7O4", "space_group": "P2_12_12_1", "property": "orbital make-up of the electronic states", "method": {"name": "r²SCAN+rVV10, with Löwdin's projections of the states", "program": "our DFT code", "known_error": "In our tests on 61 crystals, our DFT code and VASP agreed within 0.05 eV on a centre and 1 point on a share nine times in ten, but another choice of orbitals often changes a share by 10 to 60% of itself, and typically moves a centre by 0.1 eV, or by 0.3 for an early metal's d and 0.7 for a metal's p."}, "notes": ["Our DFT code projects the states on free atoms' orbitals, made orthogonal by Löwdin's method, and our own script averages over energy, so counts and shares are approximate.", "A shell's centre is the mean energy of the middle 80% of its filled states, over all its element's atoms, and its marks are the means around their 10% and 90% points. Its count includes its share of the bonds, so a formally empty shell has one too.", "Energies are from the valence-band top, and states are counted down to −12 eV. A shell may have gaps between its marks, so its centre is a mean and needn't be a level. Weight in a distant band can pull a mark far out, and the centre too.", "The shares of the highest filled and the lowest empty state are means over any states that are degenerate with them. Those within 0.3 eV can differ, since a flatter band nearby can outweigh that state.", "The rest of the states lies in shells that aren't named, such as most elements' outer s, or in no orbital, as between the atoms. Most metals' empty p shells aren't projected on, so their neighbours' counts and shares take in part of that weight.", "The remaining notes are on the crystal's structure and ground state.", "r²SCAN+rVV10 puts Cu's and Ag's filled d levels too high, so such a compound's gap is typically 0.6 to 1.1 eV too narrow, and can close."], "caution": "Some of these results are doubtful; see the notes after them.", "structure": {"cell": {"a": 5.563, "b": 8.473, "c": 14.92}, "sites": [["Ag", "4a", 0.2555, 0.0961, 0.439], ["C", "4a", 0.2423, 0.1413, 0.1599], ["C", "4a", 0.2377, 0.7116, 0.6967], ["O", "4a", 0.0633, 0.4105, 0.6814], ["O", "4a", 0.1677, 0.7768, 0.1754], ["O", "4a", 0.2287, 0.488, 0.8607], ["O", "4a", 0.2325, 0.6365, 0.9806], ["N", "4a", 0.0117, 0.0434, 0.0319], ["N", "4a", 0.0142, 0.3053, 0.0789], ["N", "4a", 0.0439, 0.5356, 0.1561], ["N", "4a", 0.091, 0.1587, 0.0897], ["N", "4a", 0.1204, 0.3821, 0.1449], ["N", "4a", 0.1834, 0.4717, 0.4327], ["N", "4a", 0.2268, 0.6363, 0.1711], ["H", "4a", 0.1423, 0.6688, 0.7544], ["H", "4a", 0.1828, 0.9713, 0.6778]], "relaxed_in": "r²SCAN+rVV10", "starting_structure": "a measured one from the Crystallography Open Database"}, "values": {"filled_shells": {"Ag 4d": {"electrons_per_atom": 9.9, "centre_eV": -1.26, "lower_mark_eV": -3.1, "upper_mark_eV": -0.2}, "C 2p": {"electrons_per_atom": 2.6, "centre_eV": -5.48, "lower_mark_eV": -9.8, "upper_mark_eV": -1.6}, "O 2p": {"electrons_per_atom": 4.5, "centre_eV": -3.55, "lower_mark_eV": -8.6, "upper_mark_eV": -0.9}, "N 2p": {"electrons_per_atom": 2.5, "centre_eV": -5.57, "lower_mark_eV": -9.6, "upper_mark_eV": -1.1}, "H 1s": {"electrons_per_atom": 0.6, "centre_eV": -7.18, "lower_mark_eV": -10.1, "upper_mark_eV": -5.5}}, "shares_within_0.3_eV_of_the_valence_band_top_percent": {"Ag 4d": 54, "N 2p": 22, "O 2p": 16, "C 2p": 1, "the rest": 6}, "shares_within_0.3_eV_of_the_conduction_band_bottom_percent": {"N 2p": 63, "O 2p": 19, "C 2p": 9, "Ag 4d": 1, "the rest": 8}, "shares_of_the_highest_filled_state_percent": {"Ag 4d": 48, "N 2p": 28, "O 2p": 18, "C 2p": 1, "the rest": 5}, "shares_of_the_lowest_empty_state_percent": {"N 2p": 64, "O 2p": 17, "C 2p": 10, "the rest": 9}}, "ground_state": {"method": "r²SCAN+rVV10", "program": "our DFT code", "energy_above_hull_meV_per_atom": 803, "magnetic_order": "none"}, "notes_on_the_results": {"notes": ["What a shell has below the lowest energy that is counted, as in the 2s bands of N, O and F, is left out, so its count can be short. That limit may run through a band here, so the marks and centres of H 1s may depend on it."]}, "run_times": {"this_property": ["Our DFT code, r²SCAN+rVV10 single point with density of states (64 atoms, 45 k-points, 280-point k-mesh for the density of states): 4.0 min on 16 vCPUs (AMD EPYC)."]}}